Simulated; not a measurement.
{"formula": "Ta6RuRh", "space_group": "I4/mmm", "property": "relaxed structure and formation energy", "method": {"name": "r²SCAN", "program": "dft", "known_error": "On alloys and other crystals with few anions or none in our tests, it missed measured formation enthalpies by 0.05 eV per atom and volumes by 1.5% on average. Its competing phases and elements may have used any of our builds. Put on one zero, their energies agreed within 0.13 meV per atom in nine of ten, but about one magnetic run in fifty ended in another state."}, "notes": ["A learned potential took the relaxation's first steps, and DFT finished it. No distortion of lower symmetry was looked for, except any that an order of spins or orbitals brings, so the crystal may be unstable against one.", "The values with spin–orbit coupling rest on a further run, with no atom moved. All the others leave it out.", "The hull is built from a list of measured and predicted phases of these elements, in the same method. Most of those were relaxed by a learned potential and then loosely by DFT, which in a few left the potential's cell as it was.", "In our tests the cohesive energies of 22 transition metals missed by 0.4 eV per atom on average, and a compound carries its elements' errors in proportion.", "The states at the Fermi level are averaged over about 0.1 eV.", "A label such as Ta1 counts that element's sites, in the structure's order.", "The formation energy is relative to bcc Ta, hcp Ru and fcc Rh.", "Our list of phases has no other structure of this formula, so none was compared."], "structure": {"cell": {"a": 4.554, "c": 12.989}, "sites": [["Ta", "4e", 0, 0, 0.2498], ["Ta", "8g", 0, 0.5, 0.1222], ["Ru", "2a", 0, 0, 0], ["Rh", "2b", 0, 0, 0.5]], "relaxed_in": "r²SCAN", "before_relaxation": {"source": "a calculated one from the Alexandria database", "space_group": "I4/mmm", "cell": {"a": 4.588, "c": 13.025}, "sites": [["Ta", "4e", 0, 0, 0.2497], ["Ta", "8g", 0, 0.5, 0.1225], ["Ru", "2a", 0, 0, 0], ["Rh", "2b", 0, 0, 0.5]]}}, "values": {"formation_energy_eV_per_atom": -0.295, "energy_above_hull_meV_per_atom": 43, "cohesive_energy_eV_per_atom": 7.73, "band_gap_eV": 0.0, "states_at_fermi_level_per_eV_per_atom": 0.54, "unenhanced_sommerfeld_coefficient_mJ_per_K2_per_mol_of_atoms": 1.27, "density_g_per_cm3": 15.9, "volume_Å3_per_atom": 16.84, "magnetic_order": "none", "formation_energy_with_spin_orbit_eV_per_atom": -0.303, "band_gap_with_spin_orbit_eV": 0.0, "states_at_fermi_level_with_spin_orbit_per_eV_per_atom": 0.55, "dimensions_of_bonding": 3, "is_polar": false, "nearest_neighbours_Å": {"Ta–Rh": 2.78, "Ta–Ru": 2.78, "Ta–Ta": 2.82}, "neighbours": {"Ta1": "12 Ta (8 at 2.82 and 4 at 3.22 Å), 1 Ru at 3.24 Å and 1 Rh at 3.25 Å", "Ta2": "2 Ru at 2.78 Å, 2 Rh at 2.78 Å and 10 Ta (4 at 2.82 and 6 at 3.18 to 3.32 Å)", "Ru": "10 Ta (8 at 2.78 and 2 at 3.24 Å) and 4 Rh at 3.22 Å", "Rh": "10 Ta (8 at 2.78 and 2 at 3.25 Å) and 4 Ru at 3.22 Å"}, "lowest_mixture_of_other_formulas": [{"formula": "Ta3Rh", "space_group": "Pm-3n", "share_of_atoms": 0.5, "formation_energy_eV_per_atom": -0.364, "structure_is_by_analogy": true}, {"formula": "Ta3Ru", "space_group": "P4/mmm", "share_of_atoms": 0.5, "formation_energy_eV_per_atom": -0.313, "structure_is_from": "Alexandria"}], "energy_above_that_mixture_meV_per_atom": 43}, "notes_on_the_results": {"notes": ["No lower state came from starting with parallel or opposed spins."]}, "run_times": {"relaxation_and_ground_state": ["The learned potential PET-MAD, first guess at the structure, which DFT may not use (8 atoms): 12 s on 4 vCPUs (AMD EPYC).", "r²SCAN single point, 9 runs: from 7 s (8 atoms, 243 k-points, light settings) to 23 s (16 atoms, 128 k-points, spin-polarised, light settings) on 4 vCPUs (AMD EPYC), summing to 1.8 min.", "r²SCAN single point, 2 runs (16 atoms, spin-polarised, light settings): 14 s (128 k-points) and 16 s (144 k-points) on 16 vCPUs (AMD EPYC).", "r²SCAN relaxation (8 atoms, 256 k-points, 5 steps): 15 s on 4 vCPUs (AMD EPYC).", "r²SCAN relaxation (8 atoms, 800 k-points, 4 steps): 10 s on 16 vCPUs (AMD EPYC).", "r²SCAN single point with band energies (8 atoms, 400 k-points, bands at 153 k-points): 24 s on 4 vCPUs (AMD EPYC).", "r²SCAN single point with density of states (8 atoms, 147 k-points, 1,176-point k-mesh for the density of states): 18 s on 4 vCPUs (AMD EPYC).", "r²SCAN+SOC single point with density of states (8 atoms, 147 k-points, 1,176-point k-mesh for the density of states): 18 s on 16 vCPUs (AMD EPYC).", "Together these used 27 vCPU-minutes."]}}